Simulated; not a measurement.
{"formula": "PbVO3Cl", "space_group": "Pnma", "property": "orbital make-up of the electronic states", "method": {"name": "r²SCAN+rVV10, with Löwdin's projections of the states", "program": "our DFT code", "known_error": "In our tests on 61 crystals, our DFT code and VASP agreed within 0.05 eV on a centre and 1 point on a share nine times in ten, but another choice of orbitals often changes a share by 10 to 60% of itself, and typically moves a centre by 0.1 eV, or by 0.3 for an early metal's d and 0.7 for a metal's p."}, "notes": ["Our DFT code projects the states on free atoms' orbitals, made orthogonal by Löwdin's method, and our own script averages over energy, so counts and shares are approximate.", "A shell's centre is the mean energy of the middle 80% of its filled states, over all its element's atoms, and its marks are the means around their 10% and 90% points. Its count includes its share of the bonds, so a formally empty shell has one too.", "What a shell has below the lowest energy that is counted, as in the 2s bands of N, O and F, is left out, so its count can be short.", "Energies are from the valence-band top, and states are counted down to −12 eV, or −17 for Pb 6s. A shell may have gaps between its marks, so its centre is a mean and needn't be a level. Weight in a distant band can pull a mark far out, and the centre too.", "The shares of the highest filled and the lowest empty state are means over any states that are degenerate with them. Those within 0.3 eV can differ, since a flatter band nearby can outweigh that state.", "The rest of the states lies in shells that aren't named, such as most elements' outer s, or in no orbital, as between the atoms. Most metals' empty p shells aren't projected on, so their neighbours' counts and shares take in part of that weight.", "These states are calculated without spin–orbit coupling, which would split Pb 6p.", "The remaining notes are on the crystal's structure and ground state.", "In our tests on thirteen oxides of pentavalent V, the gap in r²SCAN was from 13% narrower than the measured one to 30% wider, and more often wider."], "structure": {"cell": {"a": 10.026, "b": 5.247, "c": 7.093}, "sites": [["Pb", "4c", 0.1743, 0.25, 0.1051], ["V", "4c", 0.0287, 0.25, 0.5684], ["O", "4c", 0.1404, 0.25, 0.7313], ["O", "8d", 0.0894, 0.0061, 0.3875], ["Cl", "4c", 0.3951, 0.25, 0.4461]], "relaxed_in": "r²SCAN+rVV10", "starting_structure": "a measured one from the Crystallography Open Database"}, "values": {"filled_shells": {"Pb 6s": {"electrons_per_atom": 1.9, "centre_eV": -5.18, "lower_mark_eV": -6.8, "upper_mark_eV": -0.4}, "Pb 6p": {"electrons_per_atom": 0.9, "centre_eV": -2.68, "lower_mark_eV": -4.5, "upper_mark_eV": -0.9}, "V 3d": {"electrons_per_atom": 2.9, "centre_eV": -3.56, "lower_mark_eV": -4.6, "upper_mark_eV": -1.8}, "O 2p": {"electrons_per_atom": 4.7, "centre_eV": -2.58, "lower_mark_eV": -4.5, "upper_mark_eV": -0.8}, "Cl 3p": {"electrons_per_atom": 5.4, "centre_eV": -1.35, "lower_mark_eV": -3.6, "upper_mark_eV": -0.3}}, "shares_within_0.3_eV_of_the_valence_band_top_percent": {"Cl 3p": 48, "O 2p": 29, "Pb 6s": 18, "Pb 6p": 3, "V 3d": 2, "the rest": 1}, "shares_within_0.3_eV_of_the_conduction_band_bottom_percent": {"V 3d": 78, "O 2p": 17, "Pb 6p": 3, "Cl 3p": 1, "the rest": 2}, "shares_of_the_highest_filled_state_percent": {"Cl 3p": 52, "O 2p": 22, "Pb 6s": 19, "Pb 6p": 5, "V 3d": 1, "the rest": 1}, "shares_of_the_lowest_empty_state_percent": {"V 3d": 75, "O 2p": 16, "Pb 6p": 5, "the rest": 3}}, "ground_state": {"method": "r²SCAN+rVV10", "program": "our DFT code", "energy_above_hull_meV_per_atom": 0, "magnetic_order": "none"}, "run_times": {"this_property": ["Our DFT code, r²SCAN+rVV10 single point with density of states (24 atoms, 60 k-points, 528-point k-mesh for the density of states): 42 s on 16 vCPUs (AMD EPYC)."]}}